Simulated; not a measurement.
{"formula": "ZrSnS4", "space_group": "C2/m", "property": "band gap under pressure", "method": {"name": "r²SCAN+rVV10, from cells of slightly less and more volume with the shape and atoms relaxed, at 0 K", "program": "dft", "known_error": "In our tests of r²SCAN on nine mostly stiff crystals without moments, the gap's dE/d ln V was on average 1.0 eV from the measured one and its dE/dP 7 meV per GPa, though a soft crystal's error per GPa can be many times that."}, "notes": ["Its molecules, chains or layers are only weakly bound to one another, so the modulus, and any slope per GPa, is rough.", "The slopes leave out spin–orbit coupling, which can change them."], "caution": "The crystal's structure or ground state is in some doubt; see the notes after the results.", "values": {"gap_slope_with_pressure_meV_per_GPa": -159, "gap_slope_with_log_volume_eV": 4.11, "least_direct_gap_slope_with_log_volume_eV": 3.07, "hydrostatic_bulk_modulus_GPa": 25.9}, "structure": {"cell": {"a": 13.367, "b": 3.657, "c": 6.417, "beta": 117.48}, "sites": [["Zr", "2a", 0, 0, 0], ["Sn", "2d", 0, 0.5, 0.5], ["S", "4i", 0.123, 0, 0.4576], ["S", "4i", 0.3773, 0, 0.0445]], "relaxed_in": "r²SCAN+rVV10", "starting_structure": "a calculated one from the Alexandria database"}, "ground_state": {"method": "r²SCAN+rVV10", "program": "dft", "energy_above_hull_meV_per_atom": 67, "band_gap_eV": 0.33, "band_gap_with_spin_orbit_eV": 0.33, "magnetic_order": "none"}, "notes_on_the_results": {"notes": ["With 1% less and more volume (steps of 0.01 in ln V), and the shape and atoms relaxed, the pressure changes by +0.27 and −0.25 GPa, which is a bulk modulus of 25.9 GPa. Each 1% of volume changes a by 0.65%, b by 0.10% and c by 0.12%, and the angles too.", "The r²SCAN+rVV10 gap changes by −42 meV when squeezed and by +40 meV when stretched, so dE/d ln V is 4.11 eV and dE/dP is −158.8 meV per GPa.", "The least direct gap changes by −31 meV when squeezed and by +30 meV when stretched, so its dE/d ln V is 3.07 eV and its dE/dP is −118.6 meV per GPa.", "The remaining notes are on the crystal's structure and ground state.", "In r²SCAN+rVV10, a gap as narrow as this crystal's is often half the real one, or less."]}, "run_times": {"this_property": ["r²SCAN+rVV10 relaxation in a fixed cell, 7 runs (6 atoms, 288 k-points): from 6 s (1 step) to 13 s (5 steps) on 16 vCPUs (AMD EPYC), summing to 65 s.", "r²SCAN+rVV10 single point with band energies, 3 runs (6 atoms, bands at 76 k-points): from 11 s (200 k-points) to 12 s (160 k-points) on 4 vCPUs (AMD EPYC), summing to 34 s.", "Together these used 20 vCPU-minutes."]}}